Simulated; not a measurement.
{"formula": "Sc5PtAl4", "space_group": "P4/mmm", "property": "optical response and colour of a metal", "method": {"name": "r²SCAN", "program": "dft", "known_error": "In our tests on 21 metals, its reflectance near 633 nm missed the measured one by 4 percentage points in the median, but by 19 to 28 in copper, TiN and AuAl₂, and in an earlier test by 38 in VN."}, "notes": ["The spectrum is that of independent particles, without local fields or spin–orbit coupling. The free electrons' damping isn't calculated, but taken as 0.1 eV. The transitions between bands are smeared by 0.1 eV, and their lifetimes, which would smooth peaks and dips, are left out.", "A reflectance is a flat surface's at normal incidence, and the colour is that of its mirror reflection in daylight. They and ε are means over polarisations. The film is free-standing and has that mean ε, and the sunlight is AM1.5G. The sphere is far smaller than the wavelength, and a value for a range is a mean over photon energy.", "The lowest plasmon is taken as the first energy at which ε₁ rises through zero with an ε₂ under 2, or under 5 if that zero is sharp. The strongest peak of energy loss can lie far higher. Over 8 eV ε₁ often grazes zero, so the plasmon can be many eV wide, and another zero could have counted. Its energy hasn't been tested against measurement."], "values": {"unscreened_plasma_energy_of_free_electrons_eV": 3.28, "least_unscreened_plasma_energy_over_polarisations_eV": 2.42, "polarisation_of_plasmon_and_onset": "across c", "lowest_plasmon_eV": 14.15, "interband_onset_eV": null, "reflectance_percent": {"450 nm": 53, "550 nm": 58, "633 nm": 60, "650 nm": 60}, "permittivity_at_633_nm": {"ε1": -2.5, "ε2": 27}, "interband_ε2": {"0.5 eV": 27, "0.75 eV": 27, "1 eV": 24, "1.25 eV": 25, "1.5 eV": 35, "2 eV": 26, "3 eV": 12, "5 eV": 8.2}, "plasmonic_quality_−ε1/ε2_at_633_nm": 0.09, "colour_CIELAB": {"L*": 81, "a*": -1, "b*": 5, "C*": 5}, "sunlight_absorbed_by_an_opaque_piece_percent": 43, "daylight_through_a_10_nm_film_percent": 20, "width_of_hyperbolic_range_eV": 0.0, "absorption_of_a_small_sphere_in_water_um2_per_um3": {"400 to 700 nm": 16, "700 to 1350 nm": 3.9}, "mean_interband_ε2_from_800_to_2500_nm": 27}, "structure": {"cell": {"a": 3.383, "c": 16.485}, "sites": [["Sc", "1a", 0, 0, 0], ["Sc", "2g", 0, 0, 0.2034], ["Sc", "2g", 0, 0, 0.407], ["Pt", "1d", 0.5, 0.5, 0.5], ["Al", "2h", 0.5, 0.5, 0.1017], ["Al", "2h", 0.5, 0.5, 0.3046]], "relaxed_in": "r²SCAN", "starting_structure": "a calculated one from the Alexandria database"}, "ground_state": {"method": "r²SCAN", "program": "dft", "energy_above_hull_meV_per_atom": 32, "magnetic_order": "none"}, "notes_on_the_results": {"notes": ["The free electrons' plasma energy is 3.28 eV (3.6 across c and 2.4 along c). The plasmon is given for light polarised across c, where the crystal conducts best. That polarisation's ε₁ first rises through zero at 0.70 eV, but with an ε₂ of 32 that is too damped to count as a plasmon. The lowest zero that is sharp, or has little loss, is the plasmon at 14.15 eV.", "Up to 8 eV, the mean ε₂ of the transitions between bands has local peaks of 35 at 1.6 eV and 10 at 6.2 eV. For light polarised across c, the ε₂ of the transitions between bands is already over 1 at 0.3 eV, the lowest energy that is looked at, so no onset is given. A clear window, in which it stays under 1 just above the plasmon, is looked for only where the plasmon lies under 5 eV.", "At 633 nm, depending on the polarisation, it reflects 59% across c and 62% along c, a contrast of 3 points.", "The absorption of a small sphere of it in water has no strong, clear peak between 0.5 and 5 eV, but rises to 61 μm² per μm³ by 5 eV. The sphere's plasmon needs ε₁ near −3.5 and a small ε₂.", "From 4.31 eV to 4.55 eV, ε₁ is negative for one polarisation and positive for another, and that is the widest of several such stretches. But to count as hyperbolic it has to be larger in size than ε₂ in both, and no such range is 0.05 eV wide. Within that stretch it comes nearest at 4.40 eV, where ε is −1.5 + 8.4i across c and 0.91 + 8.2i along c."]}, "run_times": {"this_property": ["r²SCAN single point with independent-particle optics (10 atoms, 324 k-points, 162-point k-mesh for the optics, 131 bands, k·p interpolation between the k-points): 67 s on 4 vCPUs (AMD EPYC)."]}}